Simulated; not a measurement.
{"formula": "PdCu2AgAu", "space_group": "C2/m", "property": "optical response and colour of a metal", "method": {"name": "r²SCAN", "program": "dft", "known_error": "In our tests on 21 metals, its reflectance near 633 nm missed the measured one by 4 percentage points in the median, but by 19 to 28 in copper, TiN and AuAl₂, and in an earlier test by 38 in VN."}, "notes": ["The spectrum is that of independent particles, without local fields or spin–orbit coupling. The free electrons' damping isn't calculated, but taken as 0.1 eV. The transitions between bands are smeared by 0.1 eV, and their lifetimes, which would smooth peaks and dips, are left out.", "A reflectance is a flat surface's at normal incidence, and the colour is that of its mirror reflection in daylight. They and ε are means over polarisations. The film is free-standing and has that mean ε, and the sunlight is AM1.5G. The sphere is far smaller than the wavelength, and a value for a range is a mean over photon energy.", "r²SCAN puts the filled d bands of Cu, Ag and Au too high, so any transitions from them begin too low, in a true metal by some tenths of an eV.", "The lowest plasmon is taken as the first energy at which ε₁ rises through zero with an ε₂ under 2, or under 5 if that zero is sharp."], "structure": {"cell": {"a": 8.845, "b": 3.953, "c": 8.361, "beta": 93.72}, "sites": [["Pd", "4i", 0.0626, 0, 0.3575], ["Cu", "4i", 0.1499, 0, 0.0516], ["Cu", "4i", 0.3564, 0, 0.4524], ["Ag", "4i", 0.4478, 0, 0.1482], ["Au", "4i", 0.2453, 0, 0.7474]], "relaxed_in": "r²SCAN", "starting_structure": "a calculated one from the Alexandria database"}, "values": {"unscreened_plasma_energy_of_free_electrons_eV": 6.79, "least_unscreened_plasma_energy_over_polarisations_eV": 6.27, "polarisation_of_plasmon_and_onset": "in the direction in which the crystal conducts best", "lowest_plasmon_eV": null, "interband_onset_eV": null, "reflectance_percent": {"450 nm": 54, "550 nm": 60, "633 nm": 64, "650 nm": 64}, "permittivity_at_633_nm": {"ε1": -8.8, "ε2": 13}, "interband_ε2": {"0.5 eV": 57, "0.75 eV": 18, "1 eV": 9.2, "1.25 eV": 10, "1.5 eV": 13, "2 eV": 12, "3 eV": 8.4, "5 eV": 5.0}, "plasmonic_quality_−ε1/ε2_at_633_nm": 0.68, "colour_CIELAB": {"L*": 82, "a*": 1, "b*": 5, "C*": 6}, "sunlight_absorbed_by_an_opaque_piece_percent": 29, "daylight_through_a_10_nm_film_percent": 33, "width_of_hyperbolic_range_eV": 0.0, "absorption_of_a_small_sphere_in_water_um2_per_um3": {"400 to 700 nm": 24, "700 to 1350 nm": 4.7}, "mean_interband_ε2_from_800_to_2500_nm": 17}, "ground_state": {"method": "r²SCAN", "program": "dft", "energy_above_hull_meV_per_atom": 74, "magnetic_order": "none"}, "notes_on_the_results": {"notes": ["The free electrons' plasma energy is 6.79 eV (7.2 nearly perpendicular to the bc plane, 6.9 along b and 6.3 at 8° from c). The plasmon is given for light polarised in the direction in which the crystal conducts best. That polarisation's ε₁ first rises through zero at 6.78 eV, but with an ε₂ of 3.3 that is too damped to count as a plasmon. With such a loss a zero counts only if its width is under a fifth of its energy, and this one's width is more than that energy. That polarisation has no plasmon up to 24 eV.", "Up to 8 eV, the mean ε₂ of the transitions between bands has a local peak of 13 at 1.7 eV. For light polarised in the direction in which the crystal conducts best, the ε₂ of the transitions between bands is already over 1 at 0.3 eV, the lowest energy that is looked at, so no onset is given.", "At 633 nm, depending on the polarisation, the reflectance runs from 62 to 65%, a contrast of 3 points.", "The absorption of a small sphere of it in water has no strong, clear peak between 0.5 and 5 eV, but rises to 87 μm² per μm³ by 5 eV. The sphere's plasmon needs ε₁ near −3.5 and a small ε₂.", "From 6.60 eV to 7.31 eV, ε₁ is negative for one polarisation and positive for another. But to count as hyperbolic it has to be larger in size than ε₂ in both, and no such range is 0.05 eV wide. Within that stretch it comes nearest at 6.90 eV, where ε is −0.15 + 3.3i at 43° from c and 0.15 + 3.3i at 47° from a."]}, "run_times": {"this_property": ["r²SCAN single point with independent-particle optics (10 atoms, 432 k-points, 216-point k-mesh for the optics, 152 bands, k·p interpolation between the k-points): 99 s on 16 vCPUs (Intel Xeon)."]}}